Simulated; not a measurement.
{"formula": "Ce5C2Br9", "space_group": "Pnma", "property": "relaxed structure and formation energy", "method": {"name": "r²SCAN+U (U = 1 eV on Ce)", "program": "dft", "known_error": "On oxides and halides of Ce and uranium in our tests, it missed measured formation enthalpies by 0.04 eV per atom on average. Its competing phases and elements may have used any of our builds. Put on one zero, their energies agreed within 0.13 meV per atom in nine of ten, but about one magnetic run in fifty ended in another state."}, "notes": ["A learned potential took the relaxation's first steps, and DFT finished it. No distortion of lower symmetry was looked for, except any that an order of spins or orbitals brings, so the crystal may be unstable against one.", "The hull is built from a list of measured and predicted phases of these elements, in the same method. Most of those were relaxed by a learned potential and then loosely by DFT, which in a few left the potential's cell as it was.", "The energies of the metals with a U, and of O₂, F₂ and Cl₂, each have a shift that is fitted to measured formation enthalpies.", "A label such as Ce1 counts that element's sites, in the structure's order.", "In our tests on UO₂, CeO₂ and CeF₃, the gap in r²SCAN+U was about 1 to 3 eV too narrow (against the measured gaps in Chen and Kaltsoyannis, J. Phys. Chem. C 126, 11426, 2022; Lukens et al., Chemical Science, 2023; and Itoh et al., Journal of Luminescence, 2009).", "r²SCAN+U can choose the wrong magnetic order, or give one to a crystal that really has none."], "caution": "Some of these results are doubtful; see the notes after them.", "structure": {"cell": {"a": 11.31, "b": 9.929, "c": 16.673}, "sites": [["Ce", "4c", 0.0376, 0.25, 0.0648], ["Ce", "4c", 0.069, 0.25, 0.8416], ["Ce", "4c", 0.366, 0.25, 0.1455], ["Ce", "8d", 0.1918, 0.5468, 0.4484], ["C", "4c", 0.1793, 0.25, 0.9561], ["C", "4c", 0.2553, 0.25, 0.0269], ["Br", "4c", 0.1183, 0.25, 0.4365], ["Br", "4c", 0.1341, 0.25, 0.2262], ["Br", "4c", 0.3399, 0.25, 0.7907], ["Br", "8d", 0.0688, 0.0359, 0.6085], ["Br", "8d", 0.1149, 0.5726, 0.0594], ["Br", "8d", 0.1311, 0.5508, 0.8233]], "relaxed_in": "r²SCAN+U (U = 1 eV on Ce)", "before_relaxation": {"source": "a measured one from the Crystallography Open Database", "space_group": "Pnma", "cell": {"a": 11.215, "b": 9.854, "c": 16.395}, "sites": [["Ce", "4c", 0.0351, 0.25, 0.0657], ["Ce", "4c", 0.07, 0.25, 0.8385], ["Ce", "4c", 0.3642, 0.25, 0.1512], ["Ce", "8d", 0.1896, 0.5464, 0.4501], ["C", "4c", 0.1797, 0.25, 0.9552], ["C", "4c", 0.2561, 0.25, 0.0299], ["Br", "4c", 0.1138, 0.25, 0.4412], ["Br", "4c", 0.1267, 0.25, 0.2311], ["Br", "4c", 0.3406, 0.25, 0.7868], ["Br", "8d", 0.0682, 0.0365, 0.613], ["Br", "8d", 0.1146, 0.5724, 0.0615], ["Br", "8d", 0.1347, 0.5531, 0.8235]]}}, "values": {"formation_energy_eV_per_atom": -1.9, "energy_above_hull_meV_per_atom": 0, "band_gap_eV": 1.5, "gap_is_direct": true, "least_direct_gap_eV": 1.5, "density_g_per_cm3": 5.12, "volume_Å3_per_atom": 29.25, "magnetic_order": "ferrimagnetic", "kind_of_order_is_decided_in_this_method": false, "net_moment_μB_per_formula_unit": 0.0, "dimensions_of_bonding": 3, "is_polar": false, "nearest_neighbours_Å": {"C–C": 1.46, "Ce–C": 2.28, "Ce–Br": 2.9}, "neighbours": {"Ce1": "2 C at 2.42 and 2.54 Å (34° apart) and 7 Br (1 at 2.90, 2 at 3.22 and 4 at 3.32 Å)", "Ce2": "1 C at 2.28 Å and 6 Br at 3.08 to 3.40 Å", "Ce3": "1 C at 2.34 Å and 7 Br (4 at 2.95 to 3.16 and 3 at 3.56 to 3.71 Å) [distorted CeCBr₇ triangular dodecahedron; 1 more C at 3.80 Å]", "Ce4": "2 C at 2.48 and 2.49 Å (34° apart) and 6 Br at 3.05 to 3.33 Å", "C1 and C2": "1 C at 1.46 Å and 4 Ce at 2.28 to 2.54 Å", "Br1": "3 Ce (2 at 3.07 and 1 at 3.16 Å)", "Br2": "3 Ce (1 at 2.90, 1 at 2.95 and 1 at 3.71 Å, the nearest two 85° apart)", "Br3": "4 Ce (1 at 3.18, 2 at 3.33 and 1 at 3.40 Å)", "Br4": "3 Ce (1 at 3.00, 1 at 3.10 and 1 at 3.12 Å)", "Br5": "4 Ce at 3.10 to 3.32 Å", "Br6": "4 Ce at 3.05 to 3.56 Å"}, "shortest_distances_of_other_pairs_Å": {"Ce–Ce": 3.74}, "lowest_mixture_of_other_formulas": [{"formula": "Ce10C4Br15", "space_group": "P-1", "share_of_atoms": 0.725, "formation_energy_eV_per_atom": -1.815, "structure_is_by_analogy": true}, {"formula": "CeBr3", "space_group": "P6_3/m", "share_of_atoms": 0.25, "formation_energy_eV_per_atom": -2.246, "structure_is_from": "the Materials Project"}, {"formula": "C", "share_of_atoms": 0.025}], "energy_above_that_mixture_meV_per_atom": -22}, "measured": ["Measured at 293 K: a = 11.215 Å, b = 9.854 Å and c = 16.395 Å (European Journal of Solid State and Inorganic Chemistry 33, 265, 1996; COD 4030803). The relaxed volume is 3.3% larger. In the measured cell, the relaxed fractional coordinates put every atom within 0.12 Å of its measured place. One C atom's nearest C in the measured crystal lies at 1.49 Å, and in the relaxed one those two lie 1.46 Å apart. Either the calculation or the measurement may be at fault, since published coordinates are often much less sure than the cell.", "Measured: volume 28.31 Å³/atom (293 K, diffraction)."], "notes_on_the_results": {"notes": ["Two compounds that might be among its lowest competing phases, Ce₅C₂Br₈ (structure by analogy, space group P-1, with 60 atoms in its primitive cell) and Ce₁₂C₆Br₁₇ (structure by analogy, space group C2/c, with 70 atoms in its primitive cell), went uncalculated, so the energy above the hull may be too low.", "Through its 1 to 2 C and 6 to 7 Br, each Ce shares faces with 1 to 4 Ce, edges with 2 to 7 Ce, and corners with 0 to 8 Ce.", "The formation energy is relative to Ce's fitted energy, graphite and solid Br₂.", "Another structure of this formula, one built by analogy in space group P-1, lies 4 meV per atom below the crystal, which counts as a tie, and its volume is about 3% larger.", "The relaxed crystal is itself among the listed phases, one from the Materials Project, and the Materials Project or the COD lists a sample in its space group.", "The magnetic order is undecided, since the runs disagree on how the lowest states rank. Its opposed Ce moments are equal, as in an antiferromagnet, and it counts as ferrimagnetic only because no symmetry relates their sites.", "Occupations of the f shells' natural orbitals, out of 1 for each spin, with U = 1 eV on Ce: Ce1, majority 0.99, 0.05, 0.02, 0.01 × 4 and minority 0.03, 0.02, 0.01 × 5; Ce2, majority 1.00, 0.05, 0.04, 0.03, 0.01 × 2, 0.00 and minority 0.03 × 2, 0.02, 0.01 × 2, 0.00 × 2; Ce3, majority 1.00, 0.04 × 2, 0.03, 0.01 × 2, 0.00 and minority 0.03, 0.02 × 2, 0.01 × 2, 0.00 × 2; Ce4, majority 0.99, 0.06, 0.02, 0.01 × 4 and minority 0.03, 0.02, 0.01 × 5.", "The electrons with a U may settle in several states, and the search for others didn't end, so a lower one may have been missed. The orbitals with a U have less symmetry than the starting structure, and the atoms were free to follow. The moment on Ce is the spin alone, without the orbital moment, which opposes the spin and is usually larger.", "The band gap is direct, at a point near k = (0, 0.33, 0). Both edges of the gap belong to the spin of the negative moments. The conduction bands are as low at the zone-boundary point k = (0.5, 0, 0), to within 0.01 eV. Here k is in the reciprocal axes of the conventional cell."]}, "run_times": {"relaxation_and_ground_state": ["The learned potential PET-MAD, first guess at the structure, which DFT may not use (64 atoms): 12 s on 4 vCPUs (Intel Xeon).", "r²SCAN+U single point, with its SCF unconverged, 10 runs (64 atoms): from 7.6 min (8 k-points, light settings) to 59 min (24 k-points, spin-polarised) on 16 vCPUs, summing to 3.7 h.", "r²SCAN+U single point, with its SCF unconverged (64 atoms, 24 k-points, spin-polarised): 23 min on 32 vCPUs (AMD EPYC).", "r²SCAN+U single point, 14 runs (spin-polarised): from 15 min (64 atoms, 8 k-points, light settings) to 4.0 h (64 atoms, 24 k-points) on 32 vCPUs, summing to 22 h.", "r²SCAN+U single point, 83 runs (64 atoms, light settings): from 5.0 min to 3.0 h (both of those: 8 k-points, spin-polarised) on 16 vCPUs, summing to 30 h.", "r²SCAN+U search for the lowest filling of the orbitals, with its SCF unconverged (64 atoms, 2 k-points, spin-polarised, light settings): 15 min on 4 vCPUs (Intel Xeon).", "r²SCAN+U relaxation (64 atoms, 8 k-points, spin-polarised, 7 steps): 44 min on 16 vCPUs (AMD EPYC).", "r²SCAN+U single point, stopped by an error (64 atoms, 8 k-points, spin-polarised, light settings): 31 min on 16 vCPUs (AMD EPYC).", "r²SCAN+U search for the lowest filling of the orbitals (64 atoms, 2 k-points, spin-polarised, light settings): 45 min on 16 vCPUs (Intel Xeon).", "r²SCAN+U relaxation, with its SCF unconverged (64 atoms, 8 k-points, spin-polarised): 29 min on 16 vCPUs (AMD EPYC).", "r²SCAN+U relaxation, unfinished (64 atoms, 8 k-points, spin-polarised): 5.0 h on 32 vCPUs (Intel Xeon).", "r²SCAN+U single point with band energies, with its SCF unconverged, 2 runs (64 atoms, 24 k-points, spin-polarised): 59 min (bands at 50 k-points) and 73 min (bands at 46 k-points) on 32 vCPUs (Intel Xeon).", "r²SCAN+U single point with band energies, 2 runs (64 atoms, 24 k-points, spin-polarised): 51 min (bands at 50 k-points) and 71 min (bands at 46 k-points) on 32 vCPUs (Intel Xeon).", "Together these used 1596 vCPU-hours."]}}